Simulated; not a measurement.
{"formula": "AgAlGeSe4", "space_group": "I-4", "property": "Seebeck coefficient against doping and temperature", "of": {"carriers": "electrons"}, "method": {"name": "Boltzmann equation at a constant relaxation time, on r²SCAN's bands with spin–orbit coupling and without rVV10", "program": "The DFT code and BoltzTraP2 26.3.1", "known_error": "In our only tests with gaps over 1 eV in r²SCAN, on three oxides and TiCoSb, whose gaps reach 2.2 eV, it fell short of all 14 measured coefficients, typically by a third."}, "notes": ["BoltzTraP2 interpolated the bands from 277 k-points that symmetry leaves distinct, and misses further points near the edges by about 1 meV.", "Each mass is that of one parabolic band with as many electrons and the same conductivity or Seebeck coefficient.", "The values without an axis are for grains of all orientations side by side.", "While one sign of carrier conducts, the coefficient depends on how the relaxation time changes with energy, and not on its length. The second set of values has scattering in proportion to the density of states, which in doped crystals missed measurements by more, nearly always falling short, and sometimes had the wrong sign.", "Doping only moves the Fermi level in the static crystal's bands, which is crude at 10²¹ per cm³. Phonon drag and polarons are left out, and whether the crystal can be so doped or so heated isn't calculated.", "The remaining notes are on the crystal's structure and ground state.", "r²SCAN+rVV10 puts Cu's and Ag's filled d levels too high, so such a compound's gap is typically 0.6 to 1.1 eV too narrow, and can close."], "caution": "Some of these results are doubtful; see the notes after them.", "values": {"net_doping_per_cm3": [1e+18, 1e+19, 1e+20, 1e+21], "seebeck_coefficient_microvolt_per_K": {"300 K": [-445, -254, -102, -48], "600 K": [-561, -365, -189, -87], "900 K": [-641, -444, -258, -116]}, "seebeck_coefficient_with_scattering_by_density_of_states_microvolt_per_K": {"300 K": [-378, -191, -54, 23], "600 K": [-476, -281, -104, 14], "900 K": [-540, -343, -155, -10]}, "seebeck_coefficient_by_axis_microvolt_per_K": {"a": {"300 K": [-451, -260, -106, -52], "600 K": [-568, -373, -196, -94], "900 K": [-650, -453, -266, -122]}, "c": {"300 K": [-439, -247, -97, -42], "600 K": [-550, -355, -180, -76], "900 K": [-628, -431, -245, -103]}}, "conductivity_over_relaxation_time_1e18_per_ohm_m_s": {"300 K": [0.047, 0.46, 4.5, 31], "600 K": [0.043, 0.43, 4.0, 27], "900 K": [0.035, 0.35, 3.3, 23]}, "conductivity_over_relaxation_time_by_axis_1e18_per_ohm_m_s": {"a": {"300 K": [0.038, 0.38, 3.9, 29], "600 K": [0.037, 0.37, 3.6, 26], "900 K": [0.031, 0.31, 3.0, 22]}, "c": {"300 K": [0.063, 0.63, 5.7, 34], "600 K": [0.054, 0.54, 4.9, 30], "900 K": [0.042, 0.42, 3.9, 25]}}, "undoped_seebeck_coefficient_microvolt_per_K": {"900 K": -547}, "undoped_seebeck_coefficient_with_scattering_by_density_of_states_microvolt_per_K": {"900 K": -975}, "undoped_seebeck_coefficient_by_axis_microvolt_per_K": {"a": {"900 K": -458}, "c": {"900 K": -701}}, "undoped_conductivity_over_relaxation_time_1e18_per_ohm_m_s": {"900 K": 0.00016}, "undoped_conductivity_over_relaxation_time_by_axis_1e18_per_ohm_m_s": {"a": {"900 K": 0.00015}, "c": {"900 K": 0.00018}}, "undoped_carriers_of_each_sign_per_cm3": {"900 K": 3500000000000000.0}, "fermi_level_above_the_conduction_band_bottom_eV": {"300 K": [-0.07, 0.0, 0.1, 0.32], "600 K": [-0.2, -0.07, 0.07, 0.29], "900 K": [-0.36, -0.18, 0.01, 0.25]}, "conductivity_mass_in_electron_masses": {"300 K": [0.61, 0.61, 0.63, 0.92], "600 K": [0.66, 0.66, 0.7, 1.0], "900 K": [0.8, 0.81, 0.85, 1.2]}, "seebeck_mass_in_electron_masses": {"300 K": [0.69, 0.7, 0.8, 1.6], "600 K": [0.84, 0.85, 0.94, 1.5], "900 K": [1.0, 1.1, 1.1, 1.4]}, "highest_power_factor_over_relaxation_time_1e10_W_per_m_K2_s": {"300 K": 7.2, "600 K": 21, "900 K": 32}, "doping_at_that_power_factor_per_cm3": {"300 K": 1e+21, "600 K": 8e+20, "900 K": 6e+20}, "seebeck_coefficient_at_that_power_factor_microvolt_per_K": {"300 K": -48, "600 K": -95, "900 K": -140}, "with_a_coefficient_of_at_least_100_microvolt_per_K": {"highest_power_factor_over_relaxation_time_1e10_W_per_m_K2_s": {"300 K": 4.7, "600 K": 21}, "doping_at_that_power_factor_per_cm3": {"300 K": 9e+19, "600 K": 7e+20}, "seebeck_coefficient_at_that_power_factor_microvolt_per_K": {"300 K": -108, "600 K": -100}}, "gap_of_these_bands_eV": 1.81}, "structure": {"cell": {"a": 5.79, "c": 10.365}, "sites": [["Ag", "2a", 0, 0, 0], ["Al", "2c", 0, 0.5, 0.25], ["Ge", "2b", 0, 0, 0.5], ["Se", "8g", 0.223, 0.2377, 0.6389]], "relaxed_in": "r²SCAN+rVV10", "starting_structure": "a calculated one, made by putting other elements into a structure from the Materials Project or the Crystallography Open Database and relaxing it with the learned potential PET-OMat"}, "ground_state": {"method": "r²SCAN+rVV10", "program": "dft", "energy_above_hull_meV_per_atom": 0, "magnetic_order": "none"}, "notes_on_the_results": {"notes": ["The bands have a gap of 1.81 eV, against a gap of 1.82 eV without spin–orbit coupling.", "Within 0.3 eV of their bottom, the conduction bands have minima at the zone-boundary point k = (0, 0, 1) (one valley), at Γ (one valley, 0.05 eV higher) and at the zone-boundary point k = (0.5, 0.5, 0) (2 valleys, 0.21 eV higher). Here k is in the reciprocal axes of the conventional cell. Valleys with a barrier of under 15 meV between them count as one.", "The undoped values hang on the gap, and the coefficient above all on the assumption that electrons and holes have the same relaxation time. At 900 K they hold only for a perfect crystal, since a real one's defects can outnumber so few carriers. At 900 K the coefficient can be tens of μV/K off, since the sums count no state over 18 kT from the Fermi level. At 300 and 600 K the gap is too wide for the sums to give them.", "The highest power factor is sought among the dopings of 10¹⁷ to 10²¹ per cm³ that give the coefficient the carriers' own sign, and leave the Fermi level within 0.5 eV of the gap. At 300 K it is still rising at one of those limits. At 300 and 600 K its coefficient is under 100 μV/K in size, so the carriers' own conduction of heat would leave a poor thermoelectric."]}, "run_times": {"this_property": ["r²SCAN single point, 2 runs (7 atoms): 7 s (4×4×4 k-mesh) and 15 s (245 k-points) on 4 vCPUs (AMD EPYC).", "r²SCAN single point with band energies, 2 runs (7 atoms, 4×4×4 k-mesh): 11 s (bands at 22 k-points) and 17 s (bands at 63 k-points) on 4 vCPUs (AMD EPYC).", "r²SCAN+SOC single point with band energies, 3 runs (7 atoms, 4×4×4 k-mesh): from 13 s (bands at 39 k-points) to 42 s (bands at 224 k-points) on 16 vCPUs (AMD EPYC), summing to 73 s.", "BoltzTraP2, band interpolation and Boltzmann transport (7 atoms, 10 bands, 277 irreducible k-points): 6 s on 4 vCPUs (Intel Xeon).", "BoltzTraP2, band interpolation and search for valleys (7 atoms, 10 bands, 277 irreducible k-points): 3 s on 4 vCPUs (Intel Xeon).", "Together these used 23 vCPU-minutes."]}}